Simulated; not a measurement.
{"step": "Ru(C6H6)(chd)* + O* → Ru(cyclo[CH2CHCHCHCHCH])(C6H6)* + OH*", "covered_by": "O*, 8 in the cell, or 5.0 a nm²", "abbreviations": {"chd": "1,3-cyclohexadiene, C6H8", "C6H6": "benzene, C6H6"}, "face": "Ru(0001)", "about": "Part of a network of reactions for the thermal atomic layer deposition of Ru on itself. The slab was cut from the crystal at rev-vdW-DF2's lattice (a = 2.711, c = 4.276 Å), and is 6.4 Å thick, with its lowest 50% of atoms held. In rev-vdW-DF2's tests of this slab with Cl, CO and an adatom, a finer k-mesh than the energies' moved an energy of adsorption by up to 0.01 eV (0.5%), a wider cell (where the site was the same) by 0.01 eV (0.6%), and more held layers by 0.07 eV (3.3%), where the percentages are of those energies' mean size.", "method": "Plane-wave PAW DFT in our DFT code. rev-vdW-DF2 made the structures and vibrations, from starts that learned potentials proposed, and r²SCAN+rVV10, optB88-vdW and RPBE are single points on those structures. optB88-vdW is close kin to rev-vdW-DF2, so their agreement shows little. RPBE has no dispersion, so it binds large fragments too weakly, to the slab and to each other. A star marks what is adsorbed. Energies are electronic, with no zero-point energy unless they say so. PET-MAD ran with D3 dispersion. The slab is Ru100, with its lowest 50 atoms held, in a cell of 1.59 nm² by 27.5 Å, with a dipole correction. Its k-mesh is 2×2 shifted for structures and 3×3 shifted for energies, which are extrapolated from a Gaussian smearing of 0.2 eV. Each energy had a search for lower electronic states. rev-vdW-DF2's also tested for a magnet, and the other methods have spin only where it found one. In a bond or a structure the slab's atoms are marked (s) and the layer's (l), and z is from the slab's highest atom under the layer alone. Atoms count as bonded within 1.22 times the sum of their covalent radii plus 0.1 Å, and hollows of different stacking aren't told apart. Wavenumbers are with the slab held still, so by the reduced mass the stretch of a bond to one of its atoms is too low, by up to about half where that atom is much the lighter. The layer is held still too, so the stretch of a heavy atom's bond to one of its light atoms can be several times too low. The layer's copies are spectators, and whatever the equation names is added to them. Every structure has that same count, which stay whole on the slab but are arranged anew, and its energy is taken against the layer alone, as its own search arranged it, which needn't be the lowest way. What is added can squeeze the spectators into the rest of a small cell, which can cost more than on a wide face at this coverage. Only a metal atom that is added, bare or in a complex, may bond to spectators, and not if one of its ligands is their like. Any other bond to one counts as another species, and so as another step. Whether such a layer would form, or last at a process's temperature, isn't tested here. Each reactant and product is at its lowest found, in a cell of its own with the whole layer. But Ru(C6H6)(chd)* was sought by landing the free molecule, so a lower form may lie behind a barrier. A path may pass through such a form, and the values still count from the given one.", "the_layer_alone_in_rev-vdW-DF2": {"copies_by_their_bonds": {"O to 3 Ru": 8}}, "search": "The learned potential PET-MAD began 18 scans and 40 guesses with the bonds half made, tried tops in 112 further arrangements of the spectators, and refined the lowest. DFT tried 3 of its lowest paths, and a lower one may exist. Moves between sites, of the spectators too, are taken to be faster than the step.", "known_errors": ["Against 15 barriers of small molecules on Ru, Rh, Ir and NiAl, derived from measurements (three are those of functionals that match molecular beams, one of them RPBE), the mean absolute error was 0.41 eV (46% of the mean size) in rev-vdW-DF2, 0.50 (55%) in r²SCAN+rVV10, 0.35 (39%) in optB88-vdW and 0.16 (18%) in RPBE. On average rev-vdW-DF2 put the 7 from the gas 0.56 eV (77%) too low, the 5 splittings on the surface 0.29 eV (31%) too low and the 3 recombinations 0.28 eV (22%) too high. In rev-vdW-DF2, 29 differences between them of over 0.2 eV (0.87 on average) were 58% off, and 86% had the right sign. So rev-vdW-DF2 missed our pass mark (0.2 eV and 25%, with differences under 50% off and 85% right in sign). RPBE met it. Trends between faces are barely tested. No measured case had a halogen, a precursor or a large ligand, or was on Mo or a silicide.", "In all 26 whole reactions that were checked against tabulated enthalpies (of metal halides, carbonyls and RuO₄), all four methods put the way from the gaseous precursor to the film too far uphill, by a mean 1.6 to 1.9 eV a molecule (47% to 57% of the mean size). Their spread doesn't show this error, and how it's shared among the steps is unknown.", "That check is of clean faces. Among spectators only two values were checked, water's binding among O on Ru and CO's barrier to burning among O on Rh (with 0.44 of a layer, against the measured 0.5), and the mean absolute error was 0.18 eV (20% of the mean size) in rev-vdW-DF2, 0.33 (37%) in r²SCAN+rVV10, 0.18 (21%) in optB88-vdW and 0.27 (30%) in RPBE. These are too few for a pass.", "A lower arrangement may exist. A fragment that is no step's reactant has seldom had such a start.", "Of 161 random states and tops on covered faces, a search twice as long from another seed found one lower by over 0.1 eV for 29 (18%), by 1.12 eV at most, and only a higher one for 25. It found one for 1 of the 2 that had none.", "In 14 random cases with no spin in the narrower cells, VASP's r²SCAN+rVV10 gave the saddles' heights over their two ends within 0.008 eV of this program's on average (1.0% of their mean size), and 0.04 eV at worst."], "outcome": "The top is a saddle that was converged on DFT's forces, with a negative curvature along its mode. DFT relaxations from its two sides gave the structures before and after it. Those could stop at 0.05 eV/Å, so either may be a shelf and no true minimum.", "top_above_the_reactants_eV": {"covered": {"rev-vdW-DF2": 1.75, "r²SCAN+rVV10": 1.99, "optB88-vdW": 1.54, "RPBE": 0.92, "range": "1.07 eV, 69% of their mean size (0.45 eV without RPBE)"}, "clean": {"rev-vdW-DF2": 2.06, "r²SCAN+rVV10": 2.27, "optB88-vdW": 1.93, "RPBE": 1.76}}, "rise_of_the_top_from_the_clean_face_eV": {"rev-vdW-DF2": 0.36, "r²SCAN+rVV10": 0.46, "optB88-vdW": 0.26, "RPBE": 0.01, "range": "0.45 eV, 165% of their mean size (0.20 eV without RPBE)", "signs": "too near zero to tell"}, "rates": {"about": "By transition-state theory, at kT/h over the highest in free energy of the top and the two sides, with no tunnelling, diffusion or count of equivalent paths. Where two fragments meet, a constant is per site, and is to be multiplied by both coverages. The adsorbate's atoms vibrate harmonically on a rigid slab, with imaginary modes and those under 50 cm⁻¹ raised to that, which understates the entropy of what is loosely bound. They leave out the layer's own vibrations and the entropy of its arrangements. The products apart have no energy here, so no rise to them is counted.", "°C": [200, 300, 400], "forward": {"rev-vdW-DF2_zero_point_change_to_the_top_eV": -0.12, "rev-vdW-DF2_prefactor_over_the_top_at_300_°C_per_s": "2.0e+13", "log10_rate_constant_per_s": {"rev-vdW-DF2": [-4.1, -1.0, 1.1], "r²SCAN+rVV10": [-6.6, -3.1, -0.6], "optB88-vdW": [-1.8, 0.8, 2.7], "RPBE": [4.7, 6.2, 7.3], "range": [11.3, 9.3, 7.9], "range_without_RPBE": [4.8, 3.9, 3.3]}}}, "in_rev-vdW-DF2": {"apart": {"Ru(C6H6)(chd)*": "C to 1 Ru (×4)", "O*": "O to 3 Ru"}, "along_the_path": {"before": {"eV_against_the_top_on_the_structures_mesh": -0.97, "parting_C11–H12_Å": 1.1, "forming_H12–O28_Å": 2.69, "bonded": "O to 3 Ru"}, "top": {"eV_against_the_top_on_the_structures_mesh": 0.0, "parting_C11–H12_Å": 1.41, "forming_H12–O28_Å": 1.2, "bonded": "O to 3 Ru"}, "after": {"eV_against_the_top_on_the_structures_mesh": -0.57, "parting_C11–H12_Å": 2.6, "forming_H12–O28_Å": 0.98, "bonded": "O to 3 Ru"}}, "at_the_top": {"bonds_to_the_slab_Å": {"O28–Ru(s)": [2.06, 2.08, 2.12]}, "own_bonds_Å": {"Ru1–C2": 2.16, "Ru1–C4": 2.14, "C2–C4": 1.43, "Ru1–C6": 2.2, "C4–C6": 1.43, "C6–C8": 1.52, "C8–C11": 1.51, "Ru1–C14": 2.28, "C2–C14": 1.43, "C11–C14": 1.44, "Ru1–C16": 2.19, "Ru1–C18": 2.22, "C16–C18": 1.42, "Ru1–C20": 2.27, "C18–C20": 1.42, "Ru1–C22": 2.27, "C20–C22": 1.42, "Ru1–C24": 2.26, "C22–C24": 1.42, "Ru1–C26": 2.21, "C16–C26": 1.43, "C24–C26": 1.42, "H12–O28": 1.2}, "bader_charge_e": -0.07, "bader_charges_e": {"Ru1": 0.67, "C2": -0.1, "C4": -0.1, "C6": -0.1, "C8": 0.07, "C11": -0.15, "C14": -0.1, "C16": -0.07, "C18": -0.07, "C20": -0.07, "C22": -0.07, "C24": -0.07, "C26": -0.06, "O28": -0.93}, "work_function_eV": {"the_layer_alone": 5.69, "with_it": 3.66}, "wavenumbers_cm-1": "1364i 22 28 41 49 53 70 95 134 151 177 254 286 323 344 350 361 379 394 402 413 459 539 558 567 593 596 609 623 784 794 835 859 864 870 879 903 910 922 925 943 945 970 981 990 991 994 1003 1031 1048 1104 1112 1126 1128 1130 1136 1162 1208 1281 1299 1313 1363 1373 1408 1421 1421 1424 1429 1466 1484 1487 2826 2874 2951 3048 3049 3056 3068 3072 3079 3090 3091 3102 3104", "to_the_nearest_spectators_Å": ["O28–O(l) 2.73", "O28–O(l) 2.78", "H21–O(l) 2.96"], "structure_Å": "Ru1 0.00 0.00 4.87; C2 -1.91 -0.06 5.88; H3 -2.10 -0.76 6.69; C4 -1.27 1.20 6.11; H5 -0.93 1.47 7.12; C6 -0.97 1.98 4.96; H7 -0.33 2.85 5.08; C8 -1.95 1.99 3.80; H9 -1.51 2.51 2.94; H10 -2.89 2.53 4.06; C11 -2.22 0.54 3.45; H12 -1.29 0.23 2.44; H13 -2.98 0.34 2.66; C14 -2.21 -0.41 4.53; H15 -2.55 -1.42 4.32; C16 1.92 0.03 5.93; H17 2.14 0.60 6.83; C18 2.12 0.62 4.65; H19 2.49 1.64 4.57; C20 1.78 -0.10 3.48; H21 1.90 0.36 2.49; C22 1.25 -1.41 3.58; H23 0.94 -1.94 2.68; C24 1.05 -2.01 4.85; H25 0.60 -3.00 4.92; C26 1.38 -1.28 6.03; H27 1.20 -1.72 7.01; O28 -0.86 0.12 1.33; Ru(s) -2.28 -0.61 0.00; Ru(s) 0.51 -0.68 -0.08; Ru(s) -0.96 1.69 -0.01; O(l) -2.23 -2.23 1.19; O(l) 0.50 2.55 1.13; O(l) 4.51 0.01 1.15"}}, "notes": ["Some of the clean face's values are from a cell of another width."], "run_times": ["a search for a fragment's layers with the learned potential PET-MAD (137 atoms): 3,325 s on 16 vCPUs (AMD EPYC).", "anneals by molecular dynamics, and relaxations with a learned potential, and not DFT (108 atoms): 91 s on one shared H100.", "relaxations with a learned potential, and not DFT (108 atoms): 1 s on one shared H100.", "rev-vdW-DF2 relaxation of a slab in our DFT code, 4 runs (108 atoms): 76 to 169 s each on 16 vCPUs (AMD EPYC).", "rev-vdW-DF2 single point on a slab in our DFT code, with a search for lower electronic states, 4 runs (108 to 136 atoms): 48 to 1,569 s each on 16 vCPUs (AMD EPYC, Intel Xeon).", "a search for a fragment's poses with the learned potential PET-MAD (127 atoms): 364 s on 16 vCPUs (AMD EPYC).", "a search for a step's saddles with the learned potential PET-MAD, 2 runs (128 to 136 atoms): 3,320 to 3,353 s each on 16 vCPUs (AMD EPYC).", "a search for a fragment's poses among spectators with the learned potential PET-MAD (135 atoms): 300 s on 16 vCPUs (AMD EPYC).", "rev-vdW-DF2 search for a saddle and its ends in our DFT code, with the learned potential PET-MAD choosing the steps (136 atoms): 7,793 s on 16 vCPUs (Intel Xeon).", "r²SCAN+rVV10 single point on a slab in our DFT code, with a search for lower electronic states, 2 runs (108 to 136 atoms): 284 to 1,407 s each on 16 vCPUs (AMD EPYC, Intel Xeon).", "optB88-vdW single point on a slab in our DFT code, with a search for lower electronic states, 2 runs (108 to 136 atoms): 93 to 256 s each on 16 vCPUs (AMD EPYC, Intel Xeon).", "RPBE single point on a slab in our DFT code, with a search for lower electronic states, 2 runs (108 to 136 atoms): 75 to 150 s each on 16 vCPUs (AMD EPYC).", "rev-vdW-DF2 force constants of an adsorbate by finite differences in our DFT code, 5 runs (136 atoms): 1,094 to 2,151 s each on 16 vCPUs (AMD EPYC)."]}